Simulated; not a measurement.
{"formula": "Sr2AlO3F", "space_group": "P4/nmm", "property": "orbital make-up of the electronic states", "method": {"name": "r²SCAN, with Löwdin's projections of the states", "program": "our DFT code", "known_error": "In our tests on 61 crystals, our DFT code and VASP agreed within 0.05 eV on a centre and 1 point on a share nine times in ten, but another choice of orbitals often changes a share by 10 to 60% of itself, and typically moves a centre by 0.1 eV, or by 0.3 for an early metal's d and 0.7 for a metal's p."}, "notes": ["Our DFT code projects the states on free atoms' orbitals, made orthogonal by Löwdin's method, and our own script averages over energy, so counts and shares are approximate.", "A shell's centre is the mean energy of the middle 80% of its filled states, over all its element's atoms, and its marks are the means around their 10% and 90% points. Its count includes its share of the bonds, so a formally empty shell has one too.", "What a shell has below the lowest energy that is counted, as in the 2s bands of N, O and F, is left out, so its count can be short.", "Energies are from the valence-band top, and states are counted down to −12 eV. A shell may have gaps between its marks, so its centre is a mean and needn't be a level. Weight in a distant band can pull a mark far out, and the centre too.", "The shares of the highest filled and the lowest empty state are means over any states that are degenerate with them. Those within 0.3 eV can differ, since a flatter band nearby can outweigh that state.", "The empty d shell of Sr is projected on for the shares, and not for the counts.", "The d shell of Sr is wide enough to take in part of the neighbours' states, so its weight in the filled states can be too high.", "The remaining notes are on the crystal's structure and ground state.", "The gap in r²SCAN is typically 20 to 30% too narrow, by our tests."], "caution": "Some of these results are doubtful; see the notes after them.", "values": {"filled_shells": {"Al 3p": {"electrons_per_atom": 0.7, "centre_eV": -4.05, "lower_mark_eV": -5.7, "upper_mark_eV": -2.5}, "O 2p": {"electrons_per_atom": 5.3, "centre_eV": -2.43, "lower_mark_eV": -4.7, "upper_mark_eV": -1.1}, "F 2p": {"electrons_per_atom": 5.8, "centre_eV": -4.93, "lower_mark_eV": -5.4, "upper_mark_eV": -4.4}}, "shares_within_0.3_eV_of_the_valence_band_top_percent": {"O 2p": 96, "Sr 4d": 3, "the rest": 1}, "shares_within_0.3_eV_of_the_conduction_band_bottom_percent": {"Sr 4d": 21, "O 2p": 5, "Al 3p": 1, "the rest": 72}, "shares_of_the_highest_filled_state_percent": {"O 2p": 97, "Sr 4d": 3}, "shares_of_the_lowest_empty_state_percent": {"Sr 4d": 6, "O 2p": 3, "the rest": 90}}, "structure": {"origin_choice": 2, "cell": {"a": 3.725, "c": 13.21}, "sites": [["Sr", "2c", 0.25, 0.25, 0.1018], ["Sr", "2c", 0.25, 0.25, 0.3765], ["Al", "2c", 0.25, 0.25, 0.7743], ["O", "2c", 0.25, 0.25, 0.9117], ["O", "4f", 0.75, 0.25, 0.2513], ["F", "2c", 0.25, 0.25, 0.5686]], "relaxed_in": "r²SCAN", "starting_structure": "a calculated one, made by putting other elements into a structure from the Materials Project or the Crystallography Open Database and relaxing it with the learned potential PET-OMat"}, "ground_state": {"method": "r²SCAN", "program": "our DFT code", "energy_above_hull_meV_per_atom": 17, "magnetic_order": "none"}, "notes_on_the_results": {"notes": ["The rest of the states lies in shells that aren't named, such as most elements' outer s, or in no orbital, as between the atoms. At the conduction-band bottom it is so large that the named shells are a poor description. Most metals' empty p shells aren't projected on, so their neighbours' counts and shares take in part of that weight."]}, "run_times": {"this_property": ["Our DFT code, r²SCAN single point with density of states, 2 runs (14 atoms, 147 k-points, 1,125-point k-mesh for the density of states): 11 to 13 s each on 16 vCPUs (AMD EPYC).", "Of these, the runs added for the analysis of the shells (methods run: r²SCAN) used 2.9 vCPU-minutes.", "Of these, the runs added for the analysis of the band edges (methods run: r²SCAN) used 3.5 vCPU-minutes.", "A calculation may also rest on runs that weren't added for it."]}}